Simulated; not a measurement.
{"formula": "Ti2PdPtZn4", "space_group": "P-4m2", "property": "plasma frequency and Fermi velocity", "method": {"name": "r²SCAN", "program": "The DFT code and BoltzTraP2 26.3.1", "known_error": "In our tests on 28 metals, its plasma frequencies missed the measured ones by 13% in the median and were mostly too high, most of all in the magnets Fe and FeSn, at 1.7 and 2.6 times the measured."}, "notes": ["BoltzTraP2 interpolated the bands from 168 irreducible k-points. The sums over the Fermi surface are at 300 K, without spin–orbit coupling. The plasma frequency is Drude's, unscreened. All electrons are taken to have one mean free path λ, which isn't calculated. Correlations that make electrons heavier are left out."], "structure": {"cell": {"a": 4.337, "c": 6.177}, "sites": [["Ti", "2g", 0, 0.5, 0.2526], ["Pd", "1a", 0, 0, 0], ["Pt", "1c", 0.5, 0.5, 0.5], ["Zn", "1b", 0.5, 0.5, 0], ["Zn", "1d", 0, 0, 0.5], ["Zn", "2g", 0, 0.5, 0.7541]], "relaxed_in": "r²SCAN", "starting_structure": "a calculated one from the Open Quantum Materials Database"}, "values": {"plasma_frequency_eV": 2.69, "rms_fermi_velocity_1e5_m_per_s": 2.86, "resistivity_times_mean_free_path_1e-16_ohm_m2": 23.2, "lowest_plasma_frequency_eV": 2.55, "highest_plasma_frequency_eV": 2.76, "resistivity_times_mean_free_path_along_best_axis_1e-16_ohm_m2": 21.3, "resistivity_times_mean_free_path_along_worst_axis_1e-16_ohm_m2": 28.2}, "ground_state": {"method": "r²SCAN", "program": "dft", "energy_above_hull_meV_per_atom": 44, "magnetic_order": "none"}, "notes_on_the_results": {"notes": ["The plasma frequency is 2.76 eV in the ab plane and 2.55 along c, with a root mean square of 2.69. On their own k-mesh, these sums have 0.49 states per eV and atom at the Fermi level.", "The resistivity times λ is 21.3 × 10⁻¹⁶ Ω m² in the ab plane and 28.2 along c, with a harmonic mean of 23.2."]}, "run_times": {"this_property": ["r²SCAN single point with band energies, 2 runs (8 atoms, 392 k-points): 23 s (bands at 75 k-points) and 34 s (bands at 168 k-points) on 4 vCPUs (AMD EPYC).", "r²SCAN single point with band energies (8 atoms, 392 k-points, bands at 320 k-points): 19 s on 16 vCPUs (AMD EPYC).", "BoltzTraP2, band interpolation and Boltzmann transport, 2 runs (8 atoms, 6 bands): 5 s (75 irreducible k-points) and 5 s (168 irreducible k-points) on 4 vCPUs (AMD EPYC).", "Together these used 9.5 vCPU-minutes."]}}